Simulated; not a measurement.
{"formula": "CsLiCeCl5", "space_group": "C2/c", "property": "band gap", "method": {"name": "HSE06, without phonons or spin–orbit coupling", "program": "dft", "known_error": "We have no test on such magnets, and in our tests on 44 magnetic insulators of 3d metals HSE06 missed the measured gap by 0.7 eV on average."}, "notes": ["Coordinates of k are in the reciprocal axes of the conventional cell.", "The remaining notes are on the crystal's structure and ground state.", "r²SCAN+U can choose the wrong magnetic order, or give one to a crystal that really has none."], "caution": "The crystal's structure or ground state is in some doubt; see the notes after the results.", "values": {"band_gap_eV": 4.82, "gap_type": "direct", "valence_top_at": "zone-boundary point k = (0, 0, 0.5)", "conduction_bottom_at": "zone-boundary point k = (0, 0, 0.5)", "least_direct_gap_eV": 4.82, "sizes_of_the_largest_moments_within_atomic_spheres_μB": {"Ce": 0.98}}, "structure": {"cell": {"a": 9.242, "b": 12.48, "c": 10.384, "beta": 112.85}, "sites": [["Cs", "4e", 0, 0.3469, 0.25], ["Li", "4e", 0, 0.6917, 0.25], ["Ce", "4a", 0, 0, 0], ["Cl", "4e", 0, 0.0762, 0.25], ["Cl", "8f", 0.0994, 0.2021, 0.6085], ["Cl", "8f", 0.1953, 0.426, 0.9162]], "relaxed_in": "r²SCAN+U (U = 1 eV on Ce)", "starting_structure": "a calculated one from the Alexandria database"}, "ground_state": {"method": "r²SCAN+U", "program": "dft", "energy_above_hull_meV_per_atom": 47, "band_gap_eV": 2.14, "magnetic_order": "antiferromagnetic", "kind_of_order_is_decided_in_this_method": false}, "notes_on_the_results": {"notes": ["The valence bands are as high at Γ, to within 0.01 eV.", "The remaining notes are on the crystal's structure and ground state.", "The magnetic order is undecided, since the lowest states are too close to rank with confidence.", "The gap depends on the order: in r²SCAN+U and on the same k-points, another state, with a net moment of 1.0 μB per formula unit, has a gap that is 0.06 eV narrower."]}, "run_times": {"this_property": ["HSE06 single point with band energies (16 atoms, 18 k-points, bands at 6 k-points, spin-polarised): 20 min on 16 vCPUs (Intel Xeon)."]}}